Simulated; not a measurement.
{"subject": "A step of wet etching: the Si–N bond of SiF₃–N(SiH₃)₂, attacked in water by acetic acid, with 3 further water molecules", "context": "The cluster is a free molecule that stands for one site of silicon nitride, with no lattice to hold it. The etchant is met in etchants and developers with acetic acid. Clusters and etchants are crossed systematically, so this needn't be a workable etch, and one step's rate isn't a film's etch rate.", "cluster_smiles": "F[Si:1](F)(F)[N:2]([SiH3])[SiH3]", "etchant_smiles": "[OH:3]C(C)=O", "numbered_atoms": "1 is the centre, 2 leaves it, and 3 or an atom like it attacks. Protons on N, O, S and halogens are free to move, so the names are of the starting forms.", "total_charge": 0, "method": {"search": "A learned potential (OrbMol-v2), with a correction for the solvent that we fitted to DFT, searched at random for the complexes, intermediates and saddles, with protons passing directly or by way of the other molecules. It kept only paths on which the named etchant breaks the named bond, though a water may bind the centre too, and which leave the cluster's other bonds whole. So an attack by another of the molecules, on another bond or on a capping group may be faster. Most of that search ran on a quicker network that we taught to copy the potential, which then refined the lowest. All structures are closed shells, so no path by way of radicals, or of the solid's own electrons and holes, was searched.", "structures_and_vibrations": "B3LYP-D4 in PySCF, in a C-PCM continuum of water with SMD's radii (but at least 2 Å for metals), then converged the lowest candidates, followed each saddle downhill to both its ends by relaxations in short steps, and gave the vibrations, by differences of its forces. Its basis is def2-SVP on H to F, and def2-TZVP on heavier atoms without the main groups' f functions, with diffuse functions on N, chalcogens and halogens. Every structure, vibration and energy here is from DFT or beyond. ", "energies": "Final energies are single points by PySCF, in the def2-TZVPD basis with density fitting, in SMD's continuum of water at 25 °C, with SMD18's radii for Br and I and at least 2 Å for each metal. Elements past Kr have def2's scalar-relativistic core potentials, and there is no other relativity, no spin–orbit coupling and no counterpoise correction. The second continuum is C-PCM, with 1.2 times the van der Waals radii (1.32 Å for H, and at least 2.4 Å for metals) and no surface tensions. The values in a vacuum are on the same structures. There most ions with two or more negative charges don't bind their last electrons, which only the basis holds in. CCSD(T) is a composite estimate of its basis limit in a vacuum, with ωB97M-V's solvation energy added: Hartree–Fock in quadruple zeta, MP2's correlation extrapolated from triple and quadruple zeta (both by PySCF), and Psi4's DLPNO-CCSD(T) less its local MP2 in triple zeta, with its normal cut-offs, but for a tight one on pairs and looser ones on triples. The bases are jun-cc-pV(n+d)Z for H, B to F and Al to Cl, cc-pwCVnZ for the d block, and aug-cc-pwCVnZ less its highest diffuse shell for the heavier p block, with core potentials from Cu on. The d block's outer cores and the heavier p block's d shells are correlated, and other cores are frozen. On 14 small reactions of ours, the local approximation was 0.014 eV (0.6% of their mean size) from canonical CCSD(T) on average, and at most 0.04 eV (3%), and bound every complex a little too weakly.", "charges_and_bond_orders": "Charges, Wiberg's bond orders (both in intrinsic atomic orbitals) and frontier levels are ωB97M-V's in SMD. Atoms are numbered by their lines in that point's own structure, and angles are in degrees.", "free_energies": "A free energy adds to each method's energy the zero-point and thermal terms of a rigid rotor and harmonic oscillator, with Grimme's free-rotor entropy for soft modes, at 1 mol/L. Each state is the lowest arrangement that was found for it, with no symmetry number or entropy of conformers, so values are for one bond. Changes of conformer and of hydrogen bonds, the moves of protons away from an intermediate's centre or within the reactants' and products' complexes, and a metal's uptake of water are all taken to be fast.", "barriers_and_rates": "The barrier is the largest rise in free energy along the path, from the separate reactants, their complex, or any intermediate that is reached before that rise's top. B3LYP-D4, with estimated thermal terms, judges which minima off the path are so reached. But where such a minimum seemed deep enough to raise the barrier, and its way in lay within about 30 kJ/mol of that top, ωB97M-V at 25 °C settles it for all methods. Every method's barrier is along the path that is lowest by ωB97M-V, which needn't be its own lowest. Rates are Eyring's, with no tunnelling or recrossing. The continuum is that of pure water at 25 °C at every temperature, which is a rough stand-in for a hot or concentrated bath, and its own entropy is counted in the energy. Bringing molecules together costs a gas's entropy here, so a barrier from the separate reactants probably grows too fast with temperature, by roughly 15 kJ/mol in 100 K, and these rates give no reliable activation energy. One sort of minimum off the path doesn't count towards the barrier: one with another of the molecules on its centre, if breaking the named bond from there was found to be clearly easier than returning to the path."}, "known_errors": "These calculations missed their check against measurements, in every method. On 31 measured rates of molecules in water, ωB97M-V's barriers are 13 kJ/mol (17%) off on average, which is over a hundredfold in rate. It orders 49 of 53 clearly different pairs of molecules' rates rightly, but its differences are about as far off as the measured ones are large. Against 19 etch rates of Si, Ge and their compounds, each taken as one site's barrier, it's 27 kJ/mol (30%) off, and orders only 16 of 21 clear pairs rightly, so it doesn't predict selectivities. Its 22 activation energies are 30 kJ/mol (51%) too low on average. No molecule tested an oxidation, fluoride's attack on Si, or any bond of Si or Ge but Si–O, and nothing tested HfO₂, ZrO₂, a low-k film or any III–V compound but AlN. For Si–N bonds, ωB97M-V's barriers are 38 kJ/mol (40%) too low on average against six etch rates of silicon nitride, and they wrongly make it faster than silica in dilute HF. In our own tests, three new searches in place of the one, with an earlier and less thorough way of following them up, moved 102 barriers by 4 kJ/mol (6%) on average, 13 of them by over 10, and by at most 26. Converging and vibrating the structures again in a triple-zeta basis on every atom moved 21 smaller cases' barriers by 1.2 kJ/mol (1.4%) on average, and by at most 4. The forces leave out the grid's response. Adding it, on a finer grid, moved 34 structures' free energies by 0.3 kJ/mol on average (0.4% of a typical barrier), and by at most 3.", "separate_reactants": {"about": "The zero of every level is the cluster alone at 1 mol/L, and the etchant together with its waters at 1 mol/L, each in the continuum.", "cluster": {"centre": "Si2", "centre's_charge": 2.08, "centre's_neighbours": [{"atoms": "Si2–N5", "group": "N(Si)(Si), which leaves", "length_ang": 1.675, "bond_order": 0.83, "charge": -1.36, "hydrogen_bonds_accepted": 0}, {"atoms": "Si2–F1", "group": "F", "length_ang": 1.591, "bond_order": 0.66, "charge": -0.56, "hydrogen_bonds_accepted": 0, "angle_from_the_leaving_atom": 114}, {"atoms": "Si2–F3", "group": "F", "length_ang": 1.592, "bond_order": 0.65, "charge": -0.56, "hydrogen_bonds_accepted": 0, "angle_from_the_leaving_atom": 110}, {"atoms": "Si2–F4", "group": "F", "length_ang": 1.592, "bond_order": 0.66, "charge": -0.56, "hydrogen_bonds_accepted": 0, "angle_from_the_leaving_atom": 114}], "highest_filled_eV": -10.519, "lowest_empty_eV": 0.73}, "etchant_with_its_waters": {"molecules": "C₂H₄O₂ + 3 H₂O", "highest_filled_eV": -10.681}}, "mechanism": "associative: the centre takes a new group, and the bond breaks afterwards", "lowest_path_found": [{"point": "the reactants' complex", "molecules": "Si₃H₆NF₃ + C₂H₄O₂ + 3 H₂O", "free_energy_at_25_C_kJ_per_mol": {"ωB97M-V": 28.2, "PBE0-D3(BJ)": 31.2, "r²SCAN-D4": 28.3, "LC-ωPBE-D3(BJ)": 29.5, "ωB97M-V in C-PCM": 36.5}, "energy_without_thermal_terms_by_ωB97M-V_kJ_per_mol": -29.1, "centre": "Si2", "centre's_charge": 2.05, "centre's_neighbours": [{"atoms": "Si2–N5", "group": "N(Si)(Si), which leaves", "length_ang": 1.677, "bond_order": 0.84, "charge": -1.35, "hydrogen_bonds_accepted": 0}, {"atoms": "Si2–F1", "group": "F", "length_ang": 1.592, "bond_order": 0.65, "charge": -0.56, "hydrogen_bonds_accepted": 0, "angle_from_the_leaving_atom": 116}, {"atoms": "Si2–F3", "group": "F", "length_ang": 1.597, "bond_order": 0.65, "charge": -0.57, "hydrogen_bonds_accepted": 0, "angle_from_the_leaving_atom": 111}, {"atoms": "Si2–F4", "group": "F", "length_ang": 1.587, "bond_order": 0.66, "charge": -0.56, "hydrogen_bonds_accepted": 0, "angle_from_the_leaving_atom": 113}]}, {"point": "held point 1", "what": "No lower saddle was found for this part, in which Si2–O13 forms. In its place this is the structure relaxed with Si2–O13 held apart, from which DFT falls to the bonded side when it's let go.", "force_left_on_that_bond_eV_per_ang": 0.08, "free_energy_at_25_C_kJ_per_mol": {"ωB97M-V": 30.7, "PBE0-D3(BJ)": 35.3, "r²SCAN-D4": 32.5, "LC-ωPBE-D3(BJ)": 34.1, "ωB97M-V in C-PCM": 40.1}, "energy_without_thermal_terms_by_ωB97M-V_kJ_per_mol": -29.8, "centre": "Si2", "centre's_charge": 2.06, "centre's_neighbours": [{"atoms": "Si2–N5", "group": "N(Si)(Si), which leaves", "length_ang": 1.676, "bond_order": 0.84, "charge": -1.35, "hydrogen_bonds_accepted": 0}, {"atoms": "Si2–F1", "group": "F", "length_ang": 1.596, "bond_order": 0.65, "charge": -0.57, "hydrogen_bonds_accepted": 0, "angle_from_the_leaving_atom": 111}, {"atoms": "Si2–F3", "group": "F", "length_ang": 1.592, "bond_order": 0.65, "charge": -0.56, "hydrogen_bonds_accepted": 0, "angle_from_the_leaving_atom": 116}, {"atoms": "Si2–F4", "group": "F", "length_ang": 1.59, "bond_order": 0.66, "charge": -0.56, "hydrogen_bonds_accepted": 0, "angle_from_the_leaving_atom": 113}, {"atoms": "Si2–O13", "group": "OH₂", "length_ang": 3.367, "bond_order": 0, "charge": -0.82, "hydrogen_bonds_accepted": 0, "angle_from_the_leaving_atom": 82}]}, {"point": "intermediate 1", "what": "an adduct", "molecules": "Si₃H₈NOF₃ + C₂H₄O₂ + 2 H₂O", "free_energy_at_25_C_kJ_per_mol": {"ωB97M-V": 11.9, "PBE0-D3(BJ)": 12.9, "r²SCAN-D4": 6.4, "LC-ωPBE-D3(BJ)": 10.9, "ωB97M-V in C-PCM": 20.9}, "energy_without_thermal_terms_by_ωB97M-V_kJ_per_mol": -52.4, "centre": "Si2", "centre's_charge": 1.98, "centre's_neighbours": [{"atoms": "Si2–N5", "group": "N(Si)(Si), which leaves", "length_ang": 1.728, "bond_order": 0.75, "charge": -1.34, "hydrogen_bonds_accepted": 0}, {"atoms": "Si2–F1", "group": "F", "length_ang": 1.686, "bond_order": 0.51, "charge": -0.62, "hydrogen_bonds_accepted": 0, "angle_from_the_leaving_atom": 94}, {"atoms": "Si2–F3", "group": "F", "length_ang": 1.632, "bond_order": 0.61, "charge": -0.59, "hydrogen_bonds_accepted": 0, "angle_from_the_leaving_atom": 121}, {"atoms": "Si2–F4", "group": "F", "length_ang": 1.73, "bond_order": 0.46, "charge": -0.59, "hydrogen_bonds_accepted": 1, "angle_from_the_leaving_atom": 92}, {"atoms": "Si2–O13", "group": "OH₂", "length_ang": 1.719, "bond_order": 0.57, "charge": -0.73, "hydrogen_bonds_accepted": 0, "angle_from_the_leaving_atom": 122}]}, {"point": "saddle 1", "what": "Between the two ends of its descents, H25 moves from O13 to O14.", "unstable_mode_per_cm": "434i", "that_mode_mostly_changes": ["O14–H25", "O13–H25"], "free_energy_at_25_C_kJ_per_mol": {"ωB97M-V": 9.0, "PBE0-D3(BJ)": 8.2, "r²SCAN-D4": 0.6, "LC-ωPBE-D3(BJ)": 6.8, "ωB97M-V in C-PCM": 20.0}, "energy_without_thermal_terms_by_ωB97M-V_kJ_per_mol": -51.5, "note": "By ωB97M-V, with the thermal terms, it lies under a neighbouring minimum, and so is no barrier from that side.", "centre": "Si2", "centre's_charge": 1.97, "centre's_neighbours": [{"atoms": "Si2–N5", "group": "N(Si)(Si), which leaves", "length_ang": 1.732, "bond_order": 0.74, "charge": -1.34, "hydrogen_bonds_accepted": 0}, {"atoms": "Si2–F1", "group": "F", "length_ang": 1.691, "bond_order": 0.5, "charge": -0.62, "hydrogen_bonds_accepted": 0, "angle_from_the_leaving_atom": 94}, {"atoms": "Si2–F3", "group": "F", "length_ang": 1.634, "bond_order": 0.61, "charge": -0.59, "hydrogen_bonds_accepted": 0, "angle_from_the_leaving_atom": 121}, {"atoms": "Si2–F4", "group": "F", "length_ang": 1.739, "bond_order": 0.46, "charge": -0.6, "hydrogen_bonds_accepted": 1, "angle_from_the_leaving_atom": 92}, {"atoms": "Si2–O13", "group": "OH₂", "length_ang": 1.705, "bond_order": 0.6, "charge": -0.77, "hydrogen_bonds_accepted": 0, "angle_from_the_leaving_atom": 122}], "other_changing_bonds": [{"atoms": "O13–H25", "length_ang": 1.175, "bond_order": 0.44}, {"atoms": "O14–H25", "length_ang": 1.24, "bond_order": 0.39}], "other_imaginary_modes_counted_as_real_per_cm": ["12i"]}, {"point": "intermediate 2", "what": "an adduct", "molecules": "Si₃H₇NOF₃⁻ + C₂H₄O₂ + H₃O⁺ + H₂O", "free_energy_at_25_C_kJ_per_mol": {"ωB97M-V": 11.1, "PBE0-D3(BJ)": 12.4, "r²SCAN-D4": 7.1, "LC-ωPBE-D3(BJ)": 10.4, "ωB97M-V in C-PCM": 23.8}, "energy_without_thermal_terms_by_ωB97M-V_kJ_per_mol": -58.6, "centre": "Si2", "centre's_charge": 1.96, "centre's_neighbours": [{"atoms": "Si2–N5", "group": "N(Si)(Si), which leaves", "length_ang": 1.739, "bond_order": 0.73, "charge": -1.33, "hydrogen_bonds_accepted": 0}, {"atoms": "Si2–F1", "group": "F", "length_ang": 1.739, "bond_order": 0.45, "charge": -0.59, "hydrogen_bonds_accepted": 1, "angle_from_the_leaving_atom": 91}, {"atoms": "Si2–F3", "group": "F", "length_ang": 1.639, "bond_order": 0.6, "charge": -0.6, "hydrogen_bonds_accepted": 0, "angle_from_the_leaving_atom": 119}, {"atoms": "Si2–F4", "group": "F", "length_ang": 1.703, "bond_order": 0.5, "charge": -0.63, "hydrogen_bonds_accepted": 0, "angle_from_the_leaving_atom": 93}, {"atoms": "Si2–O13", "group": "OH", "length_ang": 1.684, "bond_order": 0.66, "charge": -0.85, "hydrogen_bonds_accepted": 1, "angle_from_the_leaving_atom": 124}]}, {"point": "saddle 2", "what": "Between the two ends of its descents, H21 moves from O12 to O8 and H26 moves from O11 to N5.", "unstable_mode_per_cm": "979i", "that_mode_mostly_changes": ["N5–H26", "O11–H26"], "free_energy_at_25_C_kJ_per_mol": {"ωB97M-V": 47.1, "PBE0-D3(BJ)": 43.7, "r²SCAN-D4": 35.5, "LC-ωPBE-D3(BJ)": 40.4, "ωB97M-V in C-PCM": 55.7}, "energy_without_thermal_terms_by_ωB97M-V_kJ_per_mol": -13.4, "centre": "Si2", "centre's_charge": 1.97, "centre's_neighbours": [{"atoms": "Si2–N5", "group": "N(Si)(Si), which leaves", "length_ang": 1.815, "bond_order": 0.6, "charge": -1.25, "hydrogen_bonds_accepted": 1}, {"atoms": "Si2–F1", "group": "F", "length_ang": 1.635, "bond_order": 0.61, "charge": -0.59, "hydrogen_bonds_accepted": 0, "angle_from_the_leaving_atom": 117}, {"atoms": "Si2–F3", "group": "F", "length_ang": 1.707, "bond_order": 0.49, "charge": -0.62, "hydrogen_bonds_accepted": 0, "angle_from_the_leaving_atom": 90}, {"atoms": "Si2–F4", "group": "F", "length_ang": 1.693, "bond_order": 0.5, "charge": -0.63, "hydrogen_bonds_accepted": 0, "angle_from_the_leaving_atom": 89}, {"atoms": "Si2–O14", "group": "OH", "length_ang": 1.666, "bond_order": 0.71, "charge": -0.87, "hydrogen_bonds_accepted": 1, "angle_from_the_leaving_atom": 122}], "other_changing_bonds": [{"atoms": "N5–H26", "length_ang": 1.374, "bond_order": 0.35}, {"atoms": "O8–H21", "length_ang": 1.069, "bond_order": 0.58}, {"atoms": "O11–H26", "length_ang": 1.169, "bond_order": 0.46}, {"atoms": "O12–H21", "length_ang": 1.427, "bond_order": 0.25}]}, {"point": "intermediate 3", "what": "an adduct", "molecules": "Si₃H₈NOF₃ + C₂H₄O₂ + 2 H₂O", "free_energy_at_25_C_kJ_per_mol": {"ωB97M-V": 11.2, "PBE0-D3(BJ)": 14.9, "r²SCAN-D4": 9.3, "LC-ωPBE-D3(BJ)": 10.2, "ωB97M-V in C-PCM": 17.1}, "energy_without_thermal_terms_by_ωB97M-V_kJ_per_mol": -56.2, "centre": "Si2", "centre's_charge": 1.99, "centre's_neighbours": [{"atoms": "Si2–N5", "group": "NH(Si)(Si), which leaves", "length_ang": 1.975, "bond_order": 0.44, "charge": -1.11, "hydrogen_bonds_accepted": 0}, {"atoms": "Si2–F1", "group": "F", "length_ang": 1.683, "bond_order": 0.54, "charge": -0.6, "hydrogen_bonds_accepted": 1, "angle_from_the_leaving_atom": 176}, {"atoms": "Si2–F3", "group": "F", "length_ang": 1.63, "bond_order": 0.59, "charge": -0.58, "hydrogen_bonds_accepted": 0, "angle_from_the_leaving_atom": 87}, {"atoms": "Si2–F4", "group": "F", "length_ang": 1.632, "bond_order": 0.59, "charge": -0.58, "hydrogen_bonds_accepted": 0, "angle_from_the_leaving_atom": 87}, {"atoms": "Si2–O14", "group": "OH", "length_ang": 1.637, "bond_order": 0.75, "charge": -0.89, "hydrogen_bonds_accepted": 1, "angle_from_the_leaving_atom": 89}]}, {"point": "saddle 3", "what": "Between the two ends of its descents, Si2–O8 forms, H21 moves from O13 to O14, H28 moves from O12 to O13 and H29 moves from O8 to O12.", "unstable_mode_per_cm": "356i", "that_mode_mostly_changes": ["O12–H29", "O8–H29"], "free_energy_at_25_C_kJ_per_mol": {"ωB97M-V": 36.0, "PBE0-D3(BJ)": 44.0, "r²SCAN-D4": 29.4, "LC-ωPBE-D3(BJ)": 34.2, "ωB97M-V in C-PCM": 45.8}, "energy_without_thermal_terms_by_ωB97M-V_kJ_per_mol": -35.0, "centre": "Si2", "centre's_charge": 1.93, "centre's_neighbours": [{"atoms": "Si2–N5", "group": "NH(Si)(Si), which leaves", "length_ang": 1.967, "bond_order": 0.46, "charge": -1.09, "hydrogen_bonds_accepted": 0}, {"atoms": "Si2–F1", "group": "F", "length_ang": 1.67, "bond_order": 0.52, "charge": -0.61, "hydrogen_bonds_accepted": 0, "angle_from_the_leaving_atom": 88}, {"atoms": "Si2–F3", "group": "F", "length_ang": 1.665, "bond_order": 0.54, "charge": -0.61, "hydrogen_bonds_accepted": 0, "angle_from_the_leaving_atom": 90}, {"atoms": "Si2–F4", "group": "F", "length_ang": 1.668, "bond_order": 0.54, "charge": -0.62, "hydrogen_bonds_accepted": 0, "angle_from_the_leaving_atom": 87}, {"atoms": "Si2–O8", "group": "OH(C)", "length_ang": 2.118, "bond_order": 0.27, "charge": -0.55, "hydrogen_bonds_accepted": 0, "angle_from_the_leaving_atom": 84}, {"atoms": "Si2–O14", "group": "OH", "length_ang": 1.701, "bond_order": 0.65, "charge": -0.88, "hydrogen_bonds_accepted": 1, "angle_from_the_leaving_atom": 172}], "other_changing_bonds": [{"atoms": "O8–H29", "length_ang": 1.15, "bond_order": 0.47}, {"atoms": "O12–H29", "length_ang": 1.279, "bond_order": 0.35}, {"atoms": "O13–H28", "length_ang": 1.62, "bond_order": 0.15}]}, {"point": "intermediate 4", "what": "an adduct", "molecules": "Si₃C₂H₁₂NO₃F₃ + 2 H₂O", "free_energy_at_25_C_kJ_per_mol": {"ωB97M-V": 1.7, "PBE0-D3(BJ)": 10.7, "r²SCAN-D4": 0.8, "LC-ωPBE-D3(BJ)": -1.1, "ωB97M-V in C-PCM": 9.5}, "energy_without_thermal_terms_by_ωB97M-V_kJ_per_mol": -75.5, "centre": "Si2", "centre's_charge": 1.92, "centre's_neighbours": [{"atoms": "Si2–N5", "group": "NH(Si)(Si), which leaves", "length_ang": 1.957, "bond_order": 0.45, "charge": -1.08, "hydrogen_bonds_accepted": 0}, {"atoms": "Si2–F1", "group": "F", "length_ang": 1.71, "bond_order": 0.48, "charge": -0.6, "hydrogen_bonds_accepted": 1, "angle_from_the_leaving_atom": 89}, {"atoms": "Si2–F3", "group": "F", "length_ang": 1.668, "bond_order": 0.54, "charge": -0.63, "hydrogen_bonds_accepted": 0, "angle_from_the_leaving_atom": 91}, {"atoms": "Si2–F4", "group": "F", "length_ang": 1.672, "bond_order": 0.53, "charge": -0.63, "hydrogen_bonds_accepted": 0, "angle_from_the_leaving_atom": 89}, {"atoms": "Si2–O8", "group": "O(C)", "length_ang": 1.793, "bond_order": 0.48, "charge": -0.64, "hydrogen_bonds_accepted": 0, "angle_from_the_leaving_atom": 87}, {"atoms": "Si2–O14", "group": "OH₂", "length_ang": 1.812, "bond_order": 0.48, "charge": -0.71, "hydrogen_bonds_accepted": 0, "angle_from_the_leaving_atom": 178}]}, {"point": "saddle 4", "what": "Between the two ends of its descents, Si2–N5 breaks and H21 moves from O14 to O13.", "unstable_mode_per_cm": "63i", "that_mode_mostly_changes": ["Si2–N5", "O13–H21"], "free_energy_at_25_C_kJ_per_mol": {"ωB97M-V": 19.3, "PBE0-D3(BJ)": 22.0, "r²SCAN-D4": 9.6, "LC-ωPBE-D3(BJ)": 17.9, "ωB97M-V in C-PCM": 28.9}, "energy_without_thermal_terms_by_ωB97M-V_kJ_per_mol": -39.4, "centre": "Si2", "centre's_charge": 2.02, "centre's_neighbours": [{"atoms": "Si2–N5", "group": "NH(Si)(Si), which leaves", "length_ang": 3.121, "bond_order": 0.04, "charge": -1.17, "hydrogen_bonds_accepted": 0}, {"atoms": "Si2–F1", "group": "F", "length_ang": 1.619, "bond_order": 0.61, "charge": -0.59, "hydrogen_bonds_accepted": 0, "angle_from_the_leaving_atom": 175}, {"atoms": "Si2–F3", "group": "F", "length_ang": 1.632, "bond_order": 0.6, "charge": -0.59, "hydrogen_bonds_accepted": 0, "angle_from_the_leaving_atom": 73}, {"atoms": "Si2–F4", "group": "F", "length_ang": 1.671, "bond_order": 0.54, "charge": -0.6, "hydrogen_bonds_accepted": 1, "angle_from_the_leaving_atom": 88}, {"atoms": "Si2–O11", "group": "O(C)", "length_ang": 1.774, "bond_order": 0.53, "charge": -0.65, "hydrogen_bonds_accepted": 0, "angle_from_the_leaving_atom": 81}, {"atoms": "Si2–O14", "group": "OH₂", "length_ang": 1.712, "bond_order": 0.59, "charge": -0.75, "hydrogen_bonds_accepted": 0, "angle_from_the_leaving_atom": 73}], "other_changing_bonds": [{"atoms": "O13–H21", "length_ang": 1.34, "bond_order": 0.3}, {"atoms": "O14–H21", "length_ang": 1.103, "bond_order": 0.52}]}, {"point": "the products' complex", "molecules": "SiC₂H₄O₃F₃⁻ + Si₂H₈N⁺ + 2 H₂O", "free_energy_at_25_C_kJ_per_mol": {"ωB97M-V": -2.3, "PBE0-D3(BJ)": 3.1, "r²SCAN-D4": -4.5, "LC-ωPBE-D3(BJ)": -2.2, "ωB97M-V in C-PCM": 5.1}, "energy_without_thermal_terms_by_ωB97M-V_kJ_per_mol": -69.9, "centre": "Si2", "centre's_charge": 2.01, "centre's_neighbours": [{"atoms": "Si2–N5", "group": "NH₂(Si)(Si), which leaves", "length_ang": 3.912, "bond_order": 0, "charge": -0.96, "hydrogen_bonds_accepted": 0}, {"atoms": "Si2–F1", "group": "F", "length_ang": 1.628, "bond_order": 0.6, "charge": -0.6, "hydrogen_bonds_accepted": 0}, {"atoms": "Si2–F3", "group": "F", "length_ang": 1.685, "bond_order": 0.54, "charge": -0.64, "hydrogen_bonds_accepted": 0}, {"atoms": "Si2–F4", "group": "F", "length_ang": 1.638, "bond_order": 0.58, "charge": -0.59, "hydrogen_bonds_accepted": 0}, {"atoms": "Si2–O8", "group": "O(C)", "length_ang": 1.805, "bond_order": 0.48, "charge": -0.65, "hydrogen_bonds_accepted": 0}, {"atoms": "Si2–O14", "group": "OH", "length_ang": 1.653, "bond_order": 0.73, "charge": -0.91, "hydrogen_bonds_accepted": 0}]}], "barrier": {"at_25_C_kJ_per_mol": {"ωB97M-V": 47.1, "PBE0-D3(BJ)": 44.0, "r²SCAN-D4": 35.5, "LC-ωPBE-D3(BJ)": 40.4, "ωB97M-V in C-PCM": 55.7}, "range_over_the_methods_kJ_per_mol": 20.2, "that_range_as_percent_of_ωB97M-V's_barrier": 43, "by_ωB97M-V_it_runs": "from the separate reactants to saddle 2", "its_parts_by_ωB97M-V_kJ_per_mol": {"energy_in_a_vacuum": 21.2, "the_continuum": -34.5, "zero_point_energy": -1.4, "thermal_enthalpy": -4.2, "minus_T_times_entropy": 66.1}, "the_same_rise_by_the_structures'_B3LYP-D4_kJ_per_mol": 45.1}, "rates": [{"celsius": 25, "barrier_by_ωB97M-V_kJ_per_mol": 47.1, "log10_of_the_rate_per_second_with_1_mol_per_L_of_etchant": {"ωB97M-V": 4.5, "PBE0-D3(BJ)": 5.1, "r²SCAN-D4": 6.6, "LC-ωPBE-D3(BJ)": 5.7, "ωB97M-V in C-PCM": 3.0}, "log10_of_the_dilute_rate_constant_from_the_separate_reactants_by_ωB97M-V_L_per_mol_s": 4.5}, {"celsius": 80, "barrier_by_ωB97M-V_kJ_per_mol": 59.3, "log10_of_the_rate_per_second_with_1_mol_per_L_of_etchant": {"ωB97M-V": 4.1, "PBE0-D3(BJ)": 4.5, "r²SCAN-D4": 5.8, "LC-ωPBE-D3(BJ)": 5.1, "ωB97M-V in C-PCM": 2.8}}], "another_path": {"mechanism": "associative: the centre takes a new group, and the bond breaks afterwards", "points": ["the reactants' complex", "held point 1", "intermediate 1", "saddle 1", "intermediate 2", "saddle 2", "intermediate 3", {"point": "saddle 5", "what": "Between the two ends of its descents, Si2–O8 forms and H29 moves from O8 to O12.", "unstable_mode_per_cm": "528i", "that_mode_mostly_changes": ["O12–H29", "O8–H29"], "free_energy_at_25_C_kJ_per_mol": {"ωB97M-V": 37.4, "PBE0-D3(BJ)": 46.6, "r²SCAN-D4": 32.0, "LC-ωPBE-D3(BJ)": 35.9, "ωB97M-V in C-PCM": 52.8}, "energy_without_thermal_terms_by_ωB97M-V_kJ_per_mol": -31.4, "centre": "Si2", "centre's_charge": 1.92, "centre's_neighbours": [{"atoms": "Si2–N5", "group": "NH(Si)(Si), which leaves", "length_ang": 1.955, "bond_order": 0.45, "charge": -1.1, "hydrogen_bonds_accepted": 0}, {"atoms": "Si2–F1", "group": "F", "length_ang": 1.692, "bond_order": 0.49, "charge": -0.59, "hydrogen_bonds_accepted": 1, "angle_from_the_leaving_atom": 87}, {"atoms": "Si2–F3", "group": "F", "length_ang": 1.666, "bond_order": 0.56, "charge": -0.62, "hydrogen_bonds_accepted": 0, "angle_from_the_leaving_atom": 167}, {"atoms": "Si2–F4", "group": "F", "length_ang": 1.669, "bond_order": 0.54, "charge": -0.62, "hydrogen_bonds_accepted": 0, "angle_from_the_leaving_atom": 88}, {"atoms": "Si2–O8", "group": "OH(C)", "length_ang": 2.124, "bond_order": 0.28, "charge": -0.55, "hydrogen_bonds_accepted": 0, "angle_from_the_leaving_atom": 85}, {"atoms": "Si2–O14", "group": "OH", "length_ang": 1.687, "bond_order": 0.65, "charge": -0.92, "hydrogen_bonds_accepted": 0, "angle_from_the_leaving_atom": 93}], "other_changing_bonds": [{"atoms": "O8–H29", "length_ang": 1.178, "bond_order": 0.44}, {"atoms": "O12–H29", "length_ang": 1.245, "bond_order": 0.39}]}, {"point": "intermediate 5", "what": "an adduct", "molecules": "Si₃C₂H₁₂NO₃F₃ + 2 H₂O", "free_energy_at_25_C_kJ_per_mol": {"ωB97M-V": 14.7, "PBE0-D3(BJ)": 26.0, "r²SCAN-D4": 14.4, "LC-ωPBE-D3(BJ)": 13.6, "ωB97M-V in C-PCM": 24.3}, "energy_without_thermal_terms_by_ωB97M-V_kJ_per_mol": -61.7, "centre": "Si2", "centre's_charge": 1.92, "centre's_neighbours": [{"atoms": "Si2–N5", "group": "NH(Si)(Si), which leaves", "length_ang": 2.04, "bond_order": 0.39, "charge": -1.09, "hydrogen_bonds_accepted": 0}, {"atoms": "Si2–F1", "group": "F", "length_ang": 1.691, "bond_order": 0.51, "charge": -0.61, "hydrogen_bonds_accepted": 0, "angle_from_the_leaving_atom": 85}, {"atoms": "Si2–F3", "group": "F", "length_ang": 1.683, "bond_order": 0.52, "charge": -0.62, "hydrogen_bonds_accepted": 0, "angle_from_the_leaving_atom": 89}, {"atoms": "Si2–F4", "group": "F", "length_ang": 1.672, "bond_order": 0.55, "charge": -0.63, "hydrogen_bonds_accepted": 0, "angle_from_the_leaving_atom": 175}, {"atoms": "Si2–O8", "group": "O(C)", "length_ang": 1.853, "bond_order": 0.42, "charge": -0.57, "hydrogen_bonds_accepted": 0, "angle_from_the_leaving_atom": 83}, {"atoms": "Si2–O14", "group": "OH", "length_ang": 1.721, "bond_order": 0.6, "charge": -0.9, "hydrogen_bonds_accepted": 1, "angle_from_the_leaving_atom": 89}], "imaginary_modes_counted_as_real_per_cm": ["35i"]}, {"point": "saddle 6", "what": "Between the two ends of its descents, Si2–N5 breaks.", "unstable_mode_per_cm": "71i", "that_mode_mostly_changes": ["Si2–N5"], "free_energy_at_25_C_kJ_per_mol": {"ωB97M-V": 25.7, "PBE0-D3(BJ)": 32.9, "r²SCAN-D4": 18.4, "LC-ωPBE-D3(BJ)": 25.8, "ωB97M-V in C-PCM": 43.3}, "energy_without_thermal_terms_by_ωB97M-V_kJ_per_mol": -47.0, "centre": "Si2", "centre's_charge": 1.97, "centre's_neighbours": [{"atoms": "Si2–N5", "group": "NH(Si)(Si), which leaves", "length_ang": 2.652, "bond_order": 0.12, "charge": -1.14, "hydrogen_bonds_accepted": 0}, {"atoms": "Si2–F1", "group": "F", "length_ang": 1.66, "bond_order": 0.56, "charge": -0.6, "hydrogen_bonds_accepted": 0, "angle_from_the_leaving_atom": 79}, {"atoms": "Si2–F3", "group": "F", "length_ang": 1.674, "bond_order": 0.55, "charge": -0.61, "hydrogen_bonds_accepted": 0, "angle_from_the_leaving_atom": 85}, {"atoms": "Si2–F4", "group": "F", "length_ang": 1.64, "bond_order": 0.58, "charge": -0.61, "hydrogen_bonds_accepted": 0, "angle_from_the_leaving_atom": 176}, {"atoms": "Si2–O8", "group": "O(C)", "length_ang": 1.773, "bond_order": 0.5, "charge": -0.64, "hydrogen_bonds_accepted": 0, "angle_from_the_leaving_atom": 79}, {"atoms": "Si2–O14", "group": "OH", "length_ang": 1.699, "bond_order": 0.64, "charge": -0.87, "hydrogen_bonds_accepted": 1, "angle_from_the_leaving_atom": 82}]}, "the products' complex"], "barrier_at_25_C_kJ_per_mol": {"ωB97M-V": 47.1, "PBE0-D3(BJ)": 46.6, "r²SCAN-D4": 35.5, "LC-ωPBE-D3(BJ)": 40.4, "ωB97M-V in C-PCM": 55.7}}, "other_minima": [{"point": "intermediate 6", "what": "an adduct", "molecules": "Si₃H₁₀NO₂F₃ + C₂H₄O₂ + H₂O", "free_energy_at_25_C_kJ_per_mol": {"ωB97M-V": -2.5, "PBE0-D3(BJ)": 6.2, "r²SCAN-D4": -3.9, "LC-ωPBE-D3(BJ)": -5.5, "ωB97M-V in C-PCM": 4.1}, "energy_without_thermal_terms_by_ωB97M-V_kJ_per_mol": -74.5, "centre": "Si2", "centre's_charge": 1.93, "centre's_neighbours": [{"atoms": "Si2–N5", "group": "NH(Si)(Si), which leaves", "length_ang": 2.048, "bond_order": 0.38, "charge": -1.09, "hydrogen_bonds_accepted": 0}, {"atoms": "Si2–F1", "group": "F", "length_ang": 1.686, "bond_order": 0.52, "charge": -0.62, "hydrogen_bonds_accepted": 0, "angle_from_the_leaving_atom": 88}, {"atoms": "Si2–F3", "group": "F", "length_ang": 1.678, "bond_order": 0.54, "charge": -0.63, "hydrogen_bonds_accepted": 0, "angle_from_the_leaving_atom": 177}, {"atoms": "Si2–F4", "group": "F", "length_ang": 1.688, "bond_order": 0.51, "charge": -0.62, "hydrogen_bonds_accepted": 0, "angle_from_the_leaving_atom": 86}, {"atoms": "Si2–O12", "group": "OH₂", "length_ang": 1.827, "bond_order": 0.45, "charge": -0.71, "hydrogen_bonds_accepted": 0, "angle_from_the_leaving_atom": 86}, {"atoms": "Si2–O13", "group": "OH", "length_ang": 1.735, "bond_order": 0.58, "charge": -0.87, "hydrogen_bonds_accepted": 1, "angle_from_the_leaving_atom": 88}], "imaginary_modes_counted_as_real_per_cm": ["78i", "25i"]}], "ways_into_side_wells": [{"from": "intermediate 1", "to": "an adduct", "point": "saddle 7", "what": "Between the two ends of its descents, Si2–O12 forms.", "unstable_mode_per_cm": "63i", "that_mode_mostly_changes": ["Si2–O12"], "free_energy_at_25_C_kJ_per_mol": {"ωB97M-V": 40.1, "PBE0-D3(BJ)": 48.7, "r²SCAN-D4": 38.4, "LC-ωPBE-D3(BJ)": 41.8, "ωB97M-V in C-PCM": 50.9}, "energy_without_thermal_terms_by_ωB97M-V_kJ_per_mol": -28.7, "centre": "Si2", "centre's_charge": 1.96, "centre's_neighbours": [{"atoms": "Si2–N5", "group": "N(Si)(Si), which leaves", "length_ang": 1.747, "bond_order": 0.73, "charge": -1.32, "hydrogen_bonds_accepted": 0}, {"atoms": "Si2–F1", "group": "F", "length_ang": 1.632, "bond_order": 0.59, "charge": -0.6, "hydrogen_bonds_accepted": 0, "angle_from_the_leaving_atom": 110}, {"atoms": "Si2–F3", "group": "F", "length_ang": 1.678, "bond_order": 0.52, "charge": -0.61, "hydrogen_bonds_accepted": 0, "angle_from_the_leaving_atom": 93}, {"atoms": "Si2–F4", "group": "F", "length_ang": 1.673, "bond_order": 0.52, "charge": -0.61, "hydrogen_bonds_accepted": 0, "angle_from_the_leaving_atom": 93}, {"atoms": "Si2–O12", "group": "OH₂", "length_ang": 2.767, "bond_order": 0.07, "charge": -0.71, "hydrogen_bonds_accepted": 1, "angle_from_the_leaving_atom": 80}, {"atoms": "Si2–O13", "group": "OH₂", "length_ang": 1.813, "bond_order": 0.48, "charge": -0.68, "hydrogen_bonds_accepted": 0, "angle_from_the_leaving_atom": 150}]}, {"from": "an adduct", "to": "intermediate 6", "point": "saddle 8", "what": "Between the two ends of its descents, H26 moves from O11 to N5 and H30 moves from O13 to O8.", "unstable_mode_per_cm": "983i", "that_mode_mostly_changes": ["N5–H26", "O11–H26"], "free_energy_at_25_C_kJ_per_mol": {"ωB97M-V": 45.2, "PBE0-D3(BJ)": 47.7, "r²SCAN-D4": 33.5, "LC-ωPBE-D3(BJ)": 39.4, "ωB97M-V in C-PCM": 60.0}, "energy_without_thermal_terms_by_ωB97M-V_kJ_per_mol": -22.5, "centre": "Si2", "centre's_charge": 1.92, "centre's_neighbours": [{"atoms": "Si2–N5", "group": "N(Si)(Si), which leaves", "length_ang": 1.876, "bond_order": 0.55, "charge": -1.24, "hydrogen_bonds_accepted": 1}, {"atoms": "Si2–F1", "group": "F", "length_ang": 1.676, "bond_order": 0.53, "charge": -0.61, "hydrogen_bonds_accepted": 0, "angle_from_the_leaving_atom": 92}, {"atoms": "Si2–F3", "group": "F", "length_ang": 1.683, "bond_order": 0.54, "charge": -0.63, "hydrogen_bonds_accepted": 0, "angle_from_the_leaving_atom": 174}, {"atoms": "Si2–F4", "group": "F", "length_ang": 1.677, "bond_order": 0.52, "charge": -0.61, "hydrogen_bonds_accepted": 0, "angle_from_the_leaving_atom": 93}, {"atoms": "Si2–O12", "group": "OH₂", "length_ang": 1.893, "bond_order": 0.4, "charge": -0.69, "hydrogen_bonds_accepted": 0, "angle_from_the_leaving_atom": 89}, {"atoms": "Si2–O13", "group": "OH₂", "length_ang": 1.846, "bond_order": 0.44, "charge": -0.7, "hydrogen_bonds_accepted": 0, "angle_from_the_leaving_atom": 88}], "other_changing_bonds": [{"atoms": "N5–H26", "length_ang": 1.375, "bond_order": 0.35}, {"atoms": "O8–H30", "length_ang": 1.459, "bond_order": 0.22}, {"atoms": "O11–H26", "length_ang": 1.17, "bond_order": 0.47}, {"atoms": "O13–H30", "length_ang": 1.046, "bond_order": 0.6}]}], "net_reaction": {"about": "That bond's reaction with the neutral reagent, between separate molecules in the continuum with no explicit water, each at 1 mol/L but for water, which is pure. Against eight measured equilibria, ωB97M-V's net reactions are 28 kJ/mol (109%) too favourable for the four in which HF replaces a borate's OH, and 6 (47%) off on average for the rest.", "smiles": "CC(=O)O + F[Si](F)(F)N([SiH3])[SiH3] >> CC(=O)O[Si](F)(F)F + [SiH3]N[SiH3]", "free_energy_at_25_C_kJ_per_mol": {"ωB97M-V": 1.6, "PBE0-D3(BJ)": 5.4, "r²SCAN-D4": -1.6, "LC-ωPBE-D3(BJ)": 8.2, "CCSD(T)": -0.8, "ωB97M-V in C-PCM": -2.3}, "energy_without_thermal_terms_by_ωB97M-V_kJ_per_mol": 6.4}, "other_saddles_or_held_points": {"about": "These are the structures' own B3LYP-D4 energies, with no thermal terms, above the reactants' complex. None is on the paths above.", "list": [{"between": ["intermediate 5", "intermediate 4"], "is_a_saddle": true, "energy_kJ_per_mol": 8.1, "changing_bonds_ang": ["O–H 2.27"]}, {"between": ["the reactants' complex", "an adduct"], "is_a_saddle": true, "energy_kJ_per_mol": 9.4, "changing_bonds_ang": ["Si–O 2.29", "O–H 1.05", "O–H 1.49"]}, {"between": ["intermediate 1", "an adduct"], "is_a_saddle": true, "energy_kJ_per_mol": 10.2, "changing_bonds_ang": ["Si–O 2.45"]}, {"between": ["intermediate 4", "an adduct"], "is_a_saddle": true, "energy_kJ_per_mol": 22.6, "changing_bonds_ang": ["Si–O 3.15"]}, {"between": ["an adduct", "an adduct"], "is_a_saddle": true, "energy_kJ_per_mol": 25.5, "changing_bonds_ang": ["N–H 1.24", "O–H 1.29"]}]}, "starts_in_the_search": 8585, "doubts": ["Some of these results are doubtful; see the notes after them."], "series": ["Si–N(SiH₃)₂, with NH₂ or F on the centre, in which what changes is the number of F groups on the centre", "SiF₃ bound to N, in which what changes is the group that leaves", "SiF₃ bound to SiH₃ through a bridge, in which what changes is the bridge", "SiF₃–N(SiH₃)₂ with each etchant"], "structures_ang": {"the separate cluster": ["F -1.927 -1.935 0.408", "Si -1.650 -0.385 0.175", "F -2.467 0.034 -1.125", "F -2.358 0.335 1.406", "N -0.030 0.000 -0.006", "Si 1.137 -0.373 1.275", "Si 0.601 0.782 -1.466", "H 1.771 0.876 1.752", "H 2.174 -1.291 0.753", "H 0.373 -1.018 2.368", "H 2.046 0.982 -1.212", "H 0.401 -0.089 -2.646", "H -0.073 2.082 -1.682"], "the reactants' complex": ["F 0.102 1.373 0.902", "Si -0.107 1.726 -0.636", "F -0.157 3.322 -0.643", "F 1.234 1.325 -1.383", "N -1.481 1.077 -1.346", "Si -1.481 -0.212 -2.563", "Si -3.083 1.716 -0.934", "O 0.560 -1.868 1.990", "C -0.212 -1.646 1.056", "C -1.702 -1.591 1.223", "O 0.210 -1.407 -0.170", "O 2.776 -1.496 -0.504", "O 2.289 0.095 3.005", "O 3.753 0.679 0.778", "H -0.104 -0.452 -3.034", "H -2.328 0.267 -3.684", "H -2.089 -1.444 -2.020", "H -2.994 2.338 0.406", "H -4.029 0.577 -0.933", "H -3.517 2.720 -1.933", "H 1.228 -1.445 -0.252", "H -2.010 -2.216 2.070", "H -1.976 -0.547 1.450", "H -2.222 -1.888 0.304", "H 2.970 -1.442 -1.452", "H 1.718 -0.632 2.677", "H 2.823 -0.303 3.710", "H 3.245 0.546 1.618", "H 3.176 -0.678 -0.103", "H 3.410 1.505 0.402"], "held point 1": ["F 3.294 -0.980 0.652", "Si 2.267 0.231 0.485", "F 1.243 0.031 1.688", "F 3.086 1.549 0.828", "N 1.602 0.241 -1.053", "Si 1.137 1.697 -1.951", "Si 1.414 -1.261 -1.984", "O -1.755 -0.860 1.983", "C -1.177 -1.694 1.284", "C -0.379 -2.832 1.849", "O -1.212 -1.679 -0.033", "O -2.641 0.211 -1.154", "O 0.261 2.910 0.858", "O -2.215 1.682 1.093", "H -0.298 2.004 -1.791", "H 1.381 1.354 -3.375", "H 1.988 2.837 -1.561", "H 2.501 -1.356 -2.987", "H 1.487 -2.409 -1.059", "H 0.114 -1.212 -2.687", "H -2.583 0.927 -0.478", "H -0.238 -2.706 2.929", "H 0.593 -2.897 1.337", "H -0.917 -3.773 1.654", "H -0.620 2.490 0.985", "H -2.186 0.558 -1.937", "H 0.642 2.947 1.747", "H -2.910 2.128 1.600", "H -2.109 0.788 1.500", "H -1.770 -0.925 -0.421"], "intermediate 1": ["F 2.534 0.429 -1.692", "Si 0.886 0.772 -1.598", "F 1.137 2.243 -2.260", "F -0.759 1.226 -1.316", "N 0.422 -0.573 -2.579", "Si -1.269 -1.006 -2.736", "Si 1.670 -1.508 -3.380", "O -0.803 0.695 1.908", "C -2.016 0.908 1.809", "C -2.960 0.847 2.965", "O -2.578 1.207 0.656", "O 1.261 0.000 3.693", "O 1.036 0.651 0.110", "O 2.911 -0.043 1.559", "H -1.337 -2.271 -3.507", "H -2.057 0.014 -3.469", "H -1.903 -1.251 -1.418", "H 0.995 -2.481 -4.274", "H 2.548 -0.660 -4.221", "H 2.508 -2.279 -2.428", "H 0.425 0.200 3.220", "H -3.492 1.807 3.051", "H -3.714 0.069 2.770", "H -2.418 0.625 3.891", "H 1.904 0.336 0.651", "H 1.102 -0.844 4.144", "H 0.250 0.709 0.748", "H 2.397 -0.109 2.412", "H 3.231 -0.939 1.368", "H -1.911 1.224 -0.077"], "saddle 1": ["F 2.473 -0.050 -1.948", "Si 0.895 0.535 -1.777", "F 1.234 1.774 -2.787", "F -0.658 1.264 -1.496", "N 0.175 -0.921 -2.377", "Si -1.529 -0.972 -2.768", "Si 1.178 -2.346 -2.549", "O -0.526 1.201 1.779", "C -1.749 1.349 1.709", "C -2.646 1.416 2.901", "O -2.371 1.464 0.551", "O 1.359 -0.053 3.423", "O 1.229 0.761 -0.121", "O 2.862 -0.322 1.278", "H -1.787 -2.240 -3.494", "H -1.924 0.143 -3.661", "H -2.400 -0.957 -1.566", "H 0.277 -3.493 -2.823", "H 2.140 -2.253 -3.675", "H 1.920 -2.652 -1.302", "H 1.720 0.524 4.113", "H -3.177 2.381 2.898", "H -3.405 0.623 2.829", "H -2.066 1.306 3.825", "H 2.069 0.214 0.491", "H 0.620 0.453 3.020", "H 0.496 0.999 0.520", "H 2.375 -0.279 2.162", "H 2.952 -1.264 1.054", "H -1.737 1.396 -0.208"], "intermediate 2": ["F 0.091 -0.157 -0.484", "Si -0.933 1.132 -1.046", "F 0.232 1.519 -2.132", "F -1.858 2.469 -1.554", "N -2.173 -0.003 -1.491", "Si -3.718 0.607 -2.044", "Si -1.864 -1.719 -1.385", "O 2.907 0.365 1.718", "C 3.420 0.028 0.649", "C 4.899 -0.089 0.452", "O 2.716 -0.262 -0.428", "O -0.611 -1.678 2.673", "O -0.781 1.795 0.495", "O 0.438 0.658 2.413", "H -4.615 -0.559 -2.235", "H -3.631 1.315 -3.345", "H -4.363 1.499 -1.050", "H -3.042 -2.427 -1.944", "H -0.679 -2.140 -2.169", "H -1.702 -2.194 0.013", "H -0.989 -1.960 1.821", "H 5.212 0.602 -0.346", "H 5.430 0.144 1.382", "H 5.143 -1.109 0.118", "H -0.067 1.140 1.659", "H -1.358 -1.689 3.294", "H -1.241 2.633 0.651", "H 0.010 -0.265 2.526", "H 1.394 0.520 2.093", "H 1.734 -0.174 -0.301"], "saddle 2": ["F -2.439 2.921 -0.692", "Si -1.238 1.813 -0.726", "F -1.724 1.357 -2.298", "F -0.773 2.262 0.839", "N -1.622 0.148 -0.115", "Si -2.381 -0.980 -1.290", "Si -2.320 0.142 1.541", "O 2.544 -1.818 0.602", "C 1.277 -1.631 0.635", "C 0.450 -2.624 1.379", "O 0.785 -0.614 0.065", "O 3.872 -0.017 -0.499", "O 2.611 2.238 0.141", "O 0.277 2.235 -1.277", "H -3.698 -0.485 -1.742", "H -1.459 -1.244 -2.411", "H -2.583 -2.250 -0.553", "H -1.239 0.106 2.546", "H -3.210 1.304 1.740", "H -3.124 -1.097 1.651", "H 3.080 -1.042 0.100", "H 1.021 -3.540 1.570", "H 0.163 -2.169 2.341", "H -0.471 -2.849 0.822", "H 3.869 -0.109 -1.465", "H -0.355 -0.358 0.051", "H 3.074 3.064 -0.065", "H 1.759 2.283 -0.360", "H 3.428 0.861 -0.307", "H 0.426 2.093 -2.224"], "intermediate 3": ["F -0.354 -1.767 2.443", "Si 0.424 -1.213 1.058", "F 1.680 -0.684 1.953", "F 0.527 -2.737 0.486", "N 1.445 -0.662 -0.541", "Si 3.243 -0.852 -0.387", "Si 0.804 -1.365 -2.085", "O -1.052 2.129 -0.647", "C 0.072 2.698 -1.047", "C -0.118 4.055 -1.655", "O 1.166 2.149 -0.927", "O -2.941 -2.403 3.221", "O -3.081 -0.021 1.866", "O -0.774 -0.192 0.607", "H 3.516 -2.147 0.263", "H 3.783 -0.850 -1.767", "H 3.769 0.296 0.372", "H -0.648 -1.580 -1.955", "H 1.106 -0.391 -3.154", "H 1.527 -2.632 -2.314", "H -1.636 -0.171 1.128", "H 0.845 4.476 -1.965", "H -0.791 3.972 -2.522", "H -0.605 4.718 -0.923", "H -3.804 0.020 1.221", "H 1.296 0.373 -0.612", "H -3.204 -0.876 2.347", "H -3.316 -3.176 2.771", "H -1.995 -2.405 2.980", "H -0.882 1.238 -0.216"], "saddle 3": ["F 0.107 0.590 1.647", "Si -0.031 -0.935 0.982", "F 0.599 -1.732 2.301", "F -0.158 -2.285 0.010", "N 1.782 -0.708 0.255", "Si 2.477 0.959 0.425", "Si 2.941 -2.009 0.763", "O -0.624 0.151 -0.738", "C -0.288 -0.002 -2.017", "C -1.154 0.709 -3.014", "O 0.687 -0.676 -2.330", "O -2.270 1.877 -0.279", "O -3.087 1.162 2.102", "O -1.674 -0.987 1.419", "H 2.714 1.240 1.851", "H 3.779 0.912 -0.284", "H 1.591 1.931 -0.234", "H 2.284 -3.325 0.744", "H 4.042 -1.976 -0.226", "H 3.459 -1.648 2.097", "H -2.619 0.295 1.953", "H -0.833 0.463 -4.032", "H -2.208 0.430 -2.865", "H -1.074 1.796 -2.852", "H -1.822 2.738 -0.248", "H 1.630 -0.846 -0.769", "H -4.030 0.945 2.159", "H -2.649 1.712 0.643", "H -1.410 0.962 -0.525", "H -2.161 -1.742 1.062"], "intermediate 4": ["F 0.035 0.813 0.793", "Si -0.255 -0.813 0.351", "F -0.028 -1.295 1.932", "F -0.488 -2.391 -0.153", "N 1.658 -1.015 -0.013", "Si 2.092 -1.305 -1.762", "Si 2.700 0.271 0.751", "O -0.410 -0.265 -1.348", "C -1.317 0.403 -2.007", "C -0.925 0.773 -3.406", "O -2.418 0.701 -1.519", "O -0.532 1.755 3.337", "O -2.793 0.309 2.914", "O -2.030 -0.599 0.643", "H 1.160 -2.251 -2.393", "H 2.166 0.003 -2.435", "H 3.446 -1.905 -1.708", "H 2.374 0.383 2.181", "H 4.092 -0.211 0.585", "H 2.520 1.522 -0.003", "H -2.339 -0.255 1.562", "H -0.649 -0.138 -3.958", "H -1.743 1.293 -3.918", "H -0.032 1.416 -3.370", "H -2.025 0.868 3.200", "H 1.897 -1.891 0.476", "H -2.872 -0.390 3.582", "H -0.644 2.718 3.332", "H -0.210 1.530 2.441", "H -2.434 -0.032 -0.087"], "saddle 4": ["F -0.378 0.583 2.969", "Si 0.092 0.167 1.477", "F 1.702 -0.086 1.557", "F -0.154 -1.476 1.659", "N 1.083 -0.397 -1.428", "Si 2.691 0.262 -1.466", "Si 0.673 -2.074 -1.629", "O -1.081 2.492 -0.473", "C -0.066 2.722 0.204", "C 0.641 4.041 0.175", "O 0.479 1.828 0.988", "O -1.872 -3.627 1.131", "O -3.070 -1.445 0.171", "O -1.284 0.196 0.460", "H 3.586 -0.693 -0.771", "H 3.202 0.435 -2.855", "H 2.725 1.589 -0.812", "H -0.779 -2.247 -1.408", "H 0.995 -2.593 -2.988", "H 1.454 -2.871 -0.653", "H -2.080 -0.559 0.347", "H 0.711 4.437 1.199", "H 1.668 3.883 -0.187", "H 0.116 4.751 -0.474", "H -2.750 -2.320 0.533", "H 0.360 0.244 -1.766", "H -3.839 -1.193 0.708", "H -1.134 -3.083 1.464", "H -2.261 -4.036 1.920", "H -1.430 1.069 -0.053"], "the products' complex": ["F -1.066 -4.053 1.237", "Si -0.193 -2.774 0.732", "F 1.204 -3.446 1.395", "F -0.087 -1.517 1.777", "N 1.328 0.820 0.459", "Si 2.746 0.037 -0.375", "Si 1.383 1.053 2.270", "O -1.747 -2.107 0.103", "C -1.982 -0.945 -0.427", "C -3.391 -0.752 -0.913", "O -1.121 -0.057 -0.537", "O 0.954 3.235 -0.800", "O -1.518 2.438 -1.593", "O 0.449 -2.694 -0.789", "H 3.890 0.935 -0.123", "H 2.941 -1.284 0.246", "H 2.395 -0.044 -1.804", "H 2.100 -0.097 2.847", "H 2.147 2.303 2.458", "H -0.007 1.183 2.736", "H 0.442 0.322 0.187", "H -4.092 -0.962 -0.092", "H -3.543 0.265 -1.291", "H -3.594 -1.482 -1.712", "H 0.036 3.056 -1.131", "H 1.202 1.782 0.015", "H -1.630 2.361 -2.552", "H -1.454 1.508 -1.265", "H 0.868 3.983 -0.189", "H 1.339 -3.068 -0.870"], "saddle 5": ["F 1.145 0.950 0.762", "Si 1.275 -0.514 -0.076", "F 1.502 -1.329 1.359", "F 1.016 -1.942 -0.900", "N 0.580 0.432 -1.639", "Si -0.038 2.110 -1.342", "Si 1.703 0.334 -3.060", "O -0.768 -0.710 0.473", "C -1.821 -1.061 -0.252", "C -3.038 -1.489 0.516", "O -1.785 -1.020 -1.479", "O -1.031 -0.632 2.880", "O 0.720 1.234 3.460", "O 2.884 -0.263 -0.516", "H -0.609 2.548 -2.639", "H -1.100 2.071 -0.323", "H 1.089 2.990 -0.990", "H 2.294 -1.007 -3.178", "H 0.853 0.607 -4.243", "H 2.708 1.405 -2.926", "H 1.455 0.943 4.022", "H -3.838 -1.779 -0.174", "H -2.782 -2.329 1.178", "H -3.379 -0.658 1.154", "H -1.923 -0.330 3.119", "H -0.268 -0.125 -1.889", "H 1.078 1.239 2.549", "H -0.389 0.074 3.208", "H -0.924 -0.683 1.640", "H 3.391 -1.066 -0.695"], "intermediate 5": ["F -0.846 -2.012 0.871", "Si -1.438 -0.565 0.228", "F -2.610 -0.461 1.432", "F -2.419 -1.405 -0.835", "N -0.110 0.337 1.487", "Si -0.916 1.295 2.792", "Si 1.203 -0.755 2.089", "O -0.011 -0.541 -0.954", "C 0.572 -1.350 -1.723", "C 0.087 -2.730 -1.997", "O 1.648 -0.966 -2.315", "O 0.064 2.778 -1.162", "O 2.297 1.367 -1.632", "O -1.804 0.983 -0.429", "H -1.408 0.354 3.815", "H -1.981 2.135 2.219", "H 0.134 2.158 3.382", "H 2.214 0.135 2.711", "H 0.641 -1.641 3.124", "H 1.823 -1.480 0.969", "H 1.915 0.019 -2.047", "H 0.762 -3.249 -2.685", "H -0.927 -2.671 -2.418", "H 0.010 -3.273 -1.044", "H -0.249 3.258 -1.943", "H 0.354 1.029 0.882", "H 2.811 1.829 -2.312", "H 1.473 1.916 -1.488", "H -0.665 2.142 -0.931", "H -2.624 1.364 -0.086"], "saddle 6": ["F -0.913 -1.964 0.757", "Si -1.629 -0.667 0.008", "F -2.629 -0.486 1.339", "F -2.672 -1.502 -0.943", "N 0.183 0.536 1.525", "Si -0.656 1.495 2.729", "Si 1.406 -0.637 1.980", "O -0.259 -0.583 -1.114", "C 0.494 -1.410 -1.765", "C 0.097 -2.847 -1.922", "O 1.558 -0.987 -2.261", "O -0.071 2.631 -1.325", "O 2.069 1.406 -1.680", "O -1.927 0.936 -0.471", "H -1.163 0.574 3.770", "H -1.761 2.251 2.102", "H 0.257 2.474 3.380", "H 2.592 0.037 2.578", "H 0.834 -1.538 3.003", "H 1.869 -1.385 0.793", "H 1.854 0.400 -1.916", "H 0.675 -3.313 -2.729", "H -0.981 -2.936 -2.108", "H 0.315 -3.367 -0.975", "H -0.375 3.040 -2.151", "H 0.512 1.118 0.748", "H 2.566 1.417 -0.843", "H 1.151 1.925 -1.526", "H -0.795 2.000 -1.042", "H -2.602 1.380 0.060"], "intermediate 6": ["F -0.690 2.829 0.301", "Si -0.667 1.204 -0.146", "F -2.287 0.975 0.229", "F -1.049 1.582 -1.746", "N 1.283 1.466 -0.713", "Si 1.553 1.375 -2.500", "Si 2.060 2.906 0.058", "O -0.601 -1.379 2.840", "C -0.685 -2.505 2.170", "C -0.891 -3.722 3.020", "O -0.594 -2.554 0.938", "O -0.473 -0.530 -0.689", "O -0.088 0.687 1.405", "O -1.746 -1.400 -2.792", "H 3.020 1.259 -2.686", "H 0.898 0.183 -3.064", "H 1.090 2.637 -3.105", "H 3.518 2.764 -0.171", "H 1.791 2.908 1.506", "H 1.575 4.118 -0.626", "H -0.504 -1.278 -0.012", "H -1.764 -3.573 3.672", "H -1.028 -4.611 2.395", "H -0.013 -3.854 3.672", "H -2.665 -1.088 -2.816", "H 1.745 0.642 -0.304", "H -0.978 -0.825 -1.512", "H -1.345 -1.045 -3.603", "H -0.043 1.404 2.052", "H -0.425 -0.575 2.228"], "saddle 7": ["F -3.032 1.185 0.461", "Si -1.688 0.271 0.317", "F -1.931 -0.593 1.735", "F -1.027 1.138 -0.951", "N -2.013 -1.120 -0.690", "Si -1.657 -1.039 -2.396", "Si -2.627 -2.579 0.043", "O 1.474 2.407 0.334", "C 2.293 1.977 -0.491", "C 3.277 2.871 -1.180", "O 2.368 0.717 -0.836", "O 0.804 -0.931 0.380", "O -0.544 1.250 1.326", "O 1.268 -1.017 3.048", "H -2.072 -2.325 -3.008", "H -2.402 0.043 -3.087", "H -0.209 -0.868 -2.675", "H -1.635 -3.249 0.921", "H -2.966 -3.530 -1.045", "H -3.865 -2.341 0.827", "H 1.004 -1.016 1.347", "H 3.087 2.840 -2.265", "H 3.188 3.900 -0.815", "H 4.297 2.493 -1.015", "H 1.636 -0.185 3.385", "H 1.719 0.105 -0.335", "H 0.825 -1.827 0.012", "H 0.447 -1.143 3.550", "H -0.318 0.892 2.202", "H 0.300 1.675 0.901"], "saddle 8": ["F -1.382 2.876 -0.699", "Si -1.388 1.211 -0.889", "F -3.067 1.174 -0.782", "F -1.439 1.258 -2.564", "N 0.487 1.135 -0.859", "Si 1.234 0.728 -2.426", "Si 1.290 2.525 -0.084", "O -0.023 -0.831 2.061", "C 1.009 -1.290 1.512", "C 1.742 -2.451 2.115", "O 1.478 -0.827 0.407", "O -1.418 -0.675 -1.043", "O -1.373 0.956 0.939", "O -2.347 -2.077 0.912", "H 2.679 0.520 -2.154", "H 0.671 -0.525 -2.965", "H 1.116 1.832 -3.403", "H 2.703 2.125 0.134", "H 0.681 2.829 1.224", "H 1.287 3.719 -0.960", "H -1.813 -1.244 -0.292", "H 1.445 -2.604 3.159", "H 1.486 -3.353 1.534", "H 2.827 -2.302 2.035", "H -2.346 -3.032 0.740", "H 0.935 0.069 -0.115", "H -1.787 -0.999 -1.881", "H -1.648 -1.933 1.578", "H -2.251 0.958 1.355", "H -0.789 0.226 1.409"]}, "notes_on_the_results": {"doubts": ["A side branch leads to intermediate 6, with another of the molecules bound to the centre. By a scan on the learned potential, with ωB97M-V's energy at its top, breaking the named bond from there, or one like it, is easier than returning to the path. That rival reaction may well be the main one, and the barrier leaves its branch out."]}, "run_times": ["search by a learned potential (OrbMol-v2) plus a model of solvation (30 atoms): 779 s on 32 vCPUs (Intel Xeon).", "convergence of saddles, with the descents to their ends, by B3LYP-D4 in C-PCM water, in PySCF, 17 runs (30 atoms): 291 to 1,300 s each on 16 vCPUs (AMD EPYC, Intel Xeon).", "relaxation of the lowest candidates by B3LYP-D4 in C-PCM water, in PySCF, 9 runs (30 atoms): 122 to 905 s each on 16 vCPUs (AMD EPYC, Intel Xeon).", "vibrations by B3LYP-D4 in C-PCM water, in PySCF, 17 runs (30 atoms): 576 to 1,141 s each on 32 vCPUs (AMD EPYC, Intel Xeon).", "def2-TZVPD single points in PySCF, in four functionals in SMD water, and in ωB97M-V also in C-PCM and a vacuum, 21 runs (30 atoms): 553 to 1,704 s each on 8 vCPUs (AMD EPYC, Intel Xeon).", "search by a learned potential (OrbMol-v2) plus a model of solvation, 4 runs (11 to 17 atoms): 22 to 685 s each on 16 vCPUs (AMD EPYC, Intel Xeon).", "relaxation of the lowest candidates by B3LYP-D4 in C-PCM water, in PySCF, 5 runs (8 to 17 atoms): 30 to 272 s each on 4 vCPUs (AMD EPYC).", "vibrations by B3LYP-D4 in C-PCM water, in PySCF, 2 runs (13 to 17 atoms): 131 to 154 s each on 16 vCPUs (AMD EPYC, Intel Xeon).", "search by a learned potential (OrbMol-v2) plus a model of solvation, 2 runs (8 to 10 atoms): 22 to 133 s each on 4 vCPUs (AMD EPYC).", "vibrations by B3LYP-D4 in C-PCM water, in PySCF, 3 runs (8 to 11 atoms): 50 to 181 s each on 4 vCPUs (AMD EPYC).", "def2-TZVPD single points in PySCF, in four functionals in SMD water, and in ωB97M-V also in C-PCM and a vacuum, 5 runs (8 to 17 atoms): 44 to 190 s each on 4 vCPUs (AMD EPYC)."]}